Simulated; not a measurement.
{"formula": "SrO2", "space_group": "C2/c", "property": "phonon spectrum", "method": {"name": "harmonic phonons by finite displacements in r²SCAN", "program": "The DFT code for the forces and phonopy 4.13 for the interpolation, with our own scripts for the force constants and sums", "known_error": "In our tests of r²SCAN on insulators without moments, the highest optical frequency at Γ, without any longitudinal shift, was typically 1.3% from the measured one (91 crystals) and the entropy at 298 K 1.2% (62), with nine in ten within about 6 and 4%, but one soft polar mode was 30% too low."}, "notes": ["The force constants are from frozen waves at 12 distinct wavevectors, on a superlattice that is at least 13 Å across.", "The LO–TO splitting is from Born charges and ε∞ found by perturbation theory with r²SCAN.", "The sums over the modes are given whether or not the crystal survives to each temperature, and leave out anharmonicity and thermal expansion.", "An instability between the calculated wavevectors could be missed, as could a weak one to a uniform strain.", "The Debye temperature is that of a Debye spectrum with the same mean frequency, and can lie far from the usual one, which rests on the sound waves.", "The dispersion's lines are in the reciprocal axes of the conventional cell, and run from Γ up to the wave that doubles the primitive cell. A point with * is interpolated, which is least sure for the lowest branches, and can make a real mode imaginary. At ζ = 0 the longitudinal modes have their shift for that direction.", "Wavevectors q are in the reciprocal axes of the conventional cell.", "The remaining notes are on the crystal's structure and ground state.", "The gap in r²SCAN is typically 20 to 30% too narrow, by our tests."], "structure": {"cell": {"a": 7.45, "b": 3.738, "c": 7.242, "beta": 119.56}, "sites": [["Sr", "4e", 0, 0.1773, 0.25], ["O", "8f", 0.171, 0.3242, 0.0245]], "relaxed_in": "r²SCAN", "starting_structure": "a calculated one from the Open Quantum Materials Database"}, "values": {"has_imaginary_modes": false, "highest_frequency_cm-1": 882, "optical_frequencies_at_gamma_cm-1": [112, 114, 154, 186, 208, 242, 255, 259, 262, 287, 305, 307, 351, 879, 882], "frequencies_at_zone_boundary_cm-1": {"q = (0, 0, 1/2)": [57, 57, 90, 90, 143, 143, 172, 172, 258, 258, 269, 269, 303, 303, 387, 387, 881, 881], "q = (1, 0, 1/2)": [66, 66, 134, 134, 170, 170, 237, 237, 238, 238, 283, 283, 304, 304, 321, 321, 877, 877], "q = (1/2, 1/2, 0)": [89, 100, 123, 130, 163, 170, 188, 239, 258, 260, 261, 272, 288, 299, 306, 337, 876, 881], "q = (1, 0, 0)": [91, 93, 96, 111, 169, 191, 226, 248, 253, 267, 269, 277, 285, 297, 312, 340, 877, 877], "q = (1/2, 1/2, 1/2)": [100, 105, 113, 124, 162, 168, 186, 243, 247, 255, 274, 275, 276, 290, 308, 349, 876, 881]}, "dispersion_cm-1": {"(ζ, 0, 0)": {"ζ = 0": [0, 0, 0, 112, 114, 154, 208, 215, 244, 255, 259, 287, 305, 307, 351, 389, 879, 882], "ζ = 1/4*": [26, 40, 66, 110, 123, 165, 201, 220, 244, 253, 260, 284, 305, 306, 346, 384, 879, 881], "ζ = 1/2*": [55, 70, 99, 135, 135, 175, 193, 231, 246, 254, 266, 277, 300, 308, 328, 370, 878, 879], "ζ = 3/4*": [79, 86, 107, 118, 166, 176, 217, 242, 249, 259, 271, 278, 296, 299, 311, 352, 877, 877], "ζ = 1": [91, 93, 96, 111, 169, 191, 226, 248, 253, 267, 269, 277, 285, 297, 312, 340, 877, 877]}, "(0, ζ, 0)": {"ζ = 0": [0, 0, 0, 112, 114, 176, 186, 208, 242, 255, 262, 287, 305, 307, 349, 401, 879, 882], "ζ = 1/4*": [48, 67, 105, 116, 143, 194, 196, 197, 237, 250, 272, 279, 300, 302, 318, 386, 878, 881], "ζ = 1/2*": [96, 107, 138, 141, 152, 171, 209, 226, 240, 263, 265, 270, 274, 295, 303, 354, 878, 880], "ζ = 3/4*": [79, 83, 110, 159, 162, 182, 225, 249, 252, 256, 265, 265, 280, 301, 301, 344, 877, 878], "ζ = 1": [91, 93, 96, 111, 169, 191, 226, 248, 253, 267, 269, 277, 285, 297, 312, 340, 877, 877]}, "(0, 0, ζ)": {"ζ = 0": [0, 0, 0, 112, 114, 154, 186, 208, 255, 257, 259, 287, 305, 307, 351, 407, 879, 882], "ζ = 1/8*": [16, 21, 36, 110, 111, 156, 185, 205, 254, 257, 259, 286, 305, 306, 355, 406, 879, 882], "ζ = 1/4*": [32, 40, 71, 103, 107, 159, 181, 194, 256, 258, 259, 282, 303, 305, 365, 402, 880, 882], "ζ = 3/8*": [47, 54, 92, 94, 114, 163, 174, 177, 258, 259, 261, 277, 303, 304, 376, 396, 880, 881], "ζ = 1/2": [57, 57, 90, 90, 143, 143, 172, 172, 258, 258, 269, 269, 303, 303, 387, 387, 881, 881]}}, "density_of_states": {"bin_width_cm-1": 50, "percent_of_modes": [1, 9, 14, 13, 12, 25, 12, 3, 0, 0, 0, 0, 0, 0, 0, 0, 0, 11]}, "mean_frequency_cm-1": 290, "mean_frequency_by_element_cm-1": {"Sr": 145, "O": 363}, "debye_temperature_of_the_mean_frequency_K": 557, "widest_gap_cm-1": 466, "branch_groups": [{"branches": 16, "range_cm-1": [0, 410], "kinetic_energy_percent": {"O": 63, "Sr": 37}}, {"branches": 2, "range_cm-1": [876, 882], "kinetic_energy_percent": {"O": 100}}], "zero_point_energy_meV_per_atom": 54.0, "vibrational_free_energy_meV_per_atom": {"50 K": 54, "100 K": 52, "200 K": 39, "298 K": 18, "600 K": -86, "1000 K": -281}, "vibrational_entropy_J_per_K_mol_atoms": {"50 K": 1.8, "100 K": 6.7, "200 K": 16.9, "298 K": 24.7, "600 K": 40.4, "1000 K": 52.6}, "isochoric_heat_capacity_J_per_K_mol_atoms": {"50 K": 4.0, "100 K": 10.9, "200 K": 18.1, "298 K": 20.8, "600 K": 23.5, "1000 K": 24.4}, "isochoric_specific_heat_at_298_K_J_per_g_K": 0.521, "mean_on_site_force_constant_N_per_m": {"Sr": 131, "O": 177}, "rms_displacement_along_one_axis_at_298_K_Å": {"Sr": 0.087, "O": 0.102}, "rms_displacement_along_one_axis_at_0_K_Å": {"Sr": 0.04, "O": 0.063}, "rms_displacement_by_axis_at_298_K_Å": {"Sr": {"a": 0.089, "b": 0.089, "c": 0.084}, "O": {"a": 0.093, "b": 0.106, "c": 0.101}}}, "measured": ["Measured on SrO2 (I4/mmm): heat capacity 69 J/(mol K) (298 K).", "Measured on SrO2 (I4/mmm): heat capacity 16.5 cal/(mol K) (298.15 K).", "Measured on SrO2 (I4/mmm): heat capacity 69 J/(mol K), or 23 J/(K·mol of atoms) (298 K).", "Measured on SrO2 (I4/mmm): highest zone-centre phonon 865 cm⁻¹ (powder, Raman).", "Measured on SrO2 (I4/mmm): standard entropy 62 J/(mol K), or 20.7 J/(K·mol of atoms) (298 K).", "Measured on SrO2 (I4/mmm): standard entropy 13 cal/(mol K) (single crystal, 298 K).", "Measured on SrO2 (I4/mmm): standard entropy 54 J/(mol K)."], "ground_state": {"method": "r²SCAN", "program": "dft", "energy_above_hull_meV_per_atom": 0, "magnetic_order": "none"}, "notes_on_the_results": {"notes": ["The optical frequencies at Γ are without the shift of the longitudinal modes, which takes none above the highest.", "The zone's boundary is listed only where a wave doubles the cell. The softest mode there has 79% of its kinetic energy on Sr and 21% on O. Sr moves furthest."]}, "run_times": {"this_property": ["r²SCAN single point, 54 runs: from 5 s (6 atoms, 96 k-points) to 18 s (18 atoms, 32 k-points) on 4 vCPUs (AMD EPYC), summing to 9.9 min.", "r²SCAN single point, 33 runs (36 atoms, 16 k-points): 9 to 14 s each on 16 vCPUs, summing to 6.2 min.", "r²SCAN DFPT permittivity and Born charges with their ground state (6 atoms, 108 k-points, further k-points of its own for the field's response): 8 s on 16 vCPUs (AMD EPYC).", "phonopy, phonon spectrum and thermal properties from given force constants (6 atoms): 3 s on 4 vCPUs (AMD EPYC).", "phonopy, phonon density of states from given force constants (6 atoms): 2 s on 4 vCPUs (AMD EPYC).", "phonopy, phonon dispersion from given force constants (6 atoms): 2 s on 4 vCPUs (AMD EPYC).", "Together these used 2.4 vCPU-hours."]}}